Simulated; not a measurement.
{"title": "Selective deposition: the packing of a layer of EtI [iodoethane] on bare TiN(100)", "series": [{"series": "Selective deposition: a layer of EtI [iodoethane] on each surface", "what_changes": "the surface"}, {"series": "Selective deposition: a layer of each inhibitor on bare TiN(100)", "what_changes": "the inhibitor"}], "layer": "a layer of C₂H₅ and I from EtI, held by C–Ti bonds", "equation": "EtI → C₂H₅* + I*", "notation": "A star marks what is bound to the surface. The bonds to the face that are named or listed are only those of each molecule's largest fragment.", "method": {"slab": "The slab was cut from the bulk crystal, with 4 atomic layers. The lowest 2 are held at the bulk's places. Its pattern was then repeated in a wider cell. For this record DFT relaxed all but the 80 held atoms of the slab's 160 (Ti₈₀N₈₀), in a periodic cell of 13.36 by 13.36 Å at 90° (1.78 nm²) that is 22.5 Å high.", "dft": "Plane-wave PAW DFT, with a cutoff of 510 eV (around which the plane waves fade out), a 2×2 mesh of k-points shifted from Γ by 0.5 and 0.5 of a step, Gaussian smearing of 0.2 eV and a dipole correction. Each gas is one molecule in a box, at the same cutoff. Structures were converged on r²SCAN+rVV10's own forces, nearly always to 0.04 eV/Å, and to 0.1 unless a doubt says otherwise, by our optimiser, in which a learned potential only chooses the next point. Each energy is then a single point with a search for lower electronic states, magnetic ones included. The values in optB88-vdW, rev-vdW-DF2 and RPBE are such single points on r²SCAN+rVV10's structures, and not those methods' own minima or saddles. RPBE has no dispersion term, so can put a state that dispersion binds, as it does a large adsorbed molecule, far too high.", "form": "Its form is the product of a first reaction on the clean face: scission of its C–I bond.", "search": "Molecules were added one at a time, from 405 starts in all, which the potential PET-MAD (PET-MAD-S 1.6, learned from r²SCAN without spin), with D3(BJ) added, relaxed and ranked. The molecules could change their sites, and evenly spaced starts were tried too. The best were also annealed from 450 K with a second learned potential. At each listed coverage DFT took a few steps from the best few of each search, and relaxed the lowest. A lower packing may exist."}, "known_errors": ["This method's transition states missed our check against measurements: r²SCAN+rVV10 put 18 of 19, mostly of small molecules on silicon and metals, lower against the gas than experiments do, and was off by 0.38 eV on average (76% of their mean size, or 3.7 decades in a rate at 250 °C), and rev-vdW-DF2 by 0.30 eV (59%). A second check judged r²SCAN+rVV10's mean errors by pass marks that we fixed beforehand. Its measurements are mostly of small molecules, and its desorptions mostly of weakly bound ones, near 200 K. The 55 free-energy barriers to desorption from metals were 22% off, mostly too high, which passes, but is no better than guessing one value for all (rev-vdW-DF2 was 30% off, mostly too low, and misses). Without Au and Ag r²SCAN+rVV10's error is 32%, which would miss. The 31 on bare oxides and graphite were 18% off, which passes (rev-vdW-DF2 was 29% off, and misses). The 20 prefactors of desorption were 1.5 decades off, mostly too high, which only just passes, but is no better than guessing one value for all. The 16 free-energy barriers to a first reaction on metals were 26% off, mostly too low, which misses (rev-vdW-DF2 was 26% off, mostly too low, and misses). The 14 free-energy barriers to a layer's decomposition on metals were 51% off, mostly too high, which misses, and is no better than guessing one value for all (rev-vdW-DF2 was 50% off, and misses). The worst was four times too high, in a perfect layer that left its fragments no free site, and 3 more layers gave no value. The 10 chances that a precursor reacts at a collision were 4.2 decades off, too high in 8, which misses, and is no better than guessing one value for all (rev-vdW-DF2 was 4.0 decades off, too high in 8, and misses). About half of those references are our estimates from the dose that saturates a face, whereas the calculation is for its best site. The 12 chances that H₂ or CH₄ reacts at a collision with a metal were 1.6 decades off, too high in 12, which passes (rev-vdW-DF2 was 1.0 decades off, too high in 10, and passes). The 43 full layers' densities were 27% off, which misses. On metals the outcome was right for 42 of 43 molecules that react on heating, and 18 of 27 that leave whole, which misses. Another 5 of its slowest cases hadn't ended. No rate was checked for a precursor of Mo, Ru or Hf, on a native oxide, or for any precursor on a layer.", "Of 30 random early layers that were searched again, twice as hard and from another seed, 28 (nine on conductors) were compared in r²SCAN+rVV10, as the other two had since been given another form. The full layer's count changed in 10 (36%), by one molecule in seven and by two in three, so its density is rough. At the same coverage the mean energy of adding moved by 0.05 eV on average (4% of its mean size), either way. The first molecule's moved by over 0.1 eV in five, and by 0.69 eV (32%) at most.", "Every molecule takes one form, that of the first on the clean face, and counts only if it lies about as close to the face as that. Later reactions, such as further bonds to the face or cross-links, are left out, as are the barriers to adding each molecule. The cell holds a whole number of molecules, so the density comes in steps of 0.56 per nm². A real layer has disorder and gaps that so small a cell can't show.", "Energies are electronic ones, extrapolated to no smearing, with no zero-point, thermal or entropy terms and no spin–orbit coupling. They hold for this slab and coverage, and the slab's size wasn't varied for this case.", "These are calculated steps on ideal slabs, and no forecast of whether or where a film grows, even where the methods agree. A rule that we built on such steps called 22 of 50 published cases of selective deposition rightly (44%), where always saying “no selectivity” gets 25."], "doubts": ["Some of these results are doubtful; see the notes after them."], "coverages": {"about": "An energy of adding is the equation's, for each molecule that was added since the row before, and is negative where that is favourable. Heights are those of each molecule's top atom above the clean face's four highest heavy atoms. The hidden share and the widest opening (a circle's diameter) are of the molecules' van der Waals spheres, seen from straight above. The spacing is the mean distance to the nearest molecule's foot. Charges are Bader's, for each molecule's largest fragment. All but the energies are r²SCAN+rVV10's.", "in_order": [{"molecules": 0, "per_nm2": 0.0, "dipole_e_Å": -0.25, "work_function_eV": 2.81}, {"molecules": 1, "per_nm2": 0.6, "energy_of_adding_eV": {"r²SCAN+rVV10": -2.29, "rev-vdW-DF2": -1.77, "optB88-vdW": -1.99, "RPBE": -1.0}, "bonds_to_the_face": {"C–Ti": {"for_each_molecule": 1.0, "mean_Å": 2.16}}, "heights_Å": [3.9], "spacing_Å": 13.4, "hidden_share": 0.18, "widest_opening_Å": 9.9, "charge_e": -0.52, "dipole_e_Å": -1.25, "work_function_eV": 3.8}, {"molecules": 2, "per_nm2": 1.1, "bonds_to_the_face": {"C–Ti": {"for_each_molecule": 1.0, "mean_Å": 2.15}}, "heights_Å": [3.8, 3.8], "spacing_Å": 4.2, "hidden_share": 0.35, "widest_opening_Å": 8.2, "charge_e": -0.48, "dipole_e_Å": -1.87, "work_function_eV": 4.41}, {"molecules": 3, "per_nm2": 1.7, "is": "the full layer", "bonds_to_the_face": {"C–Ti": {"for_each_molecule": 1.0, "mean_Å": 2.13}}, "heights_Å": [3.8, 3.8, 3.8], "spacing_Å": 4.4, "hidden_share": 0.53, "widest_opening_Å": 5.0, "charge_e": -0.46, "dipole_e_Å": -2.29, "work_function_eV": 4.82}, {"molecules": 4, "per_nm2": 2.2, "is": "one more than the full layer", "bonds_to_the_face": {"C–Ti": {"for_each_molecule": 1.0, "mean_Å": 2.13}}, "heights_Å": [3.7, 3.7, 3.8, 3.9], "spacing_Å": 4.3, "hidden_share": 0.7, "widest_opening_Å": 2.9, "charge_e": -0.44, "dipole_e_Å": -2.46, "work_function_eV": 4.98}]}, "full_layer": {"criterion": "By our own criterion the layer is full once further molecules would each gain over 0.6 eV less than the first, on average. That is, roughly and within bounds of our own, how much more weakly a molecule could bind and still be taken up and stay at 200 °C.", "molecules": 3, "per_nm2": 1.7, "count_by_each_method_among_the_listed_coverages": {"r²SCAN+rVV10": 3, "rev-vdW-DF2": 4, "optB88-vdW": 4, "RPBE": 3}}, "values": [{"quantity": "the energy of adding the first molecule", "eV": {"r²SCAN+rVV10": -2.29, "rev-vdW-DF2": -1.77, "optB88-vdW": -1.99, "RPBE": -1.0}, "agreement": "The slab's 3 methods with dispersion agree on the sign, and span 0.52 eV, or 23% of r²SCAN+rVV10's value. RPBE, without dispersion, has the same sign as r²SCAN+rVV10."}, {"quantity": "the mean energy of adding a molecule, up to the full layer", "eV": {"r²SCAN+rVV10": -2.14, "rev-vdW-DF2": -1.66, "optB88-vdW": -1.9, "RPBE": -0.73}, "agreement": "The slab's 3 methods with dispersion agree on the sign, and span 0.48 eV, or 22% of r²SCAN+rVV10's value. RPBE, without dispersion, has the same sign as r²SCAN+rVV10."}], "notes": ["On a 3×3 mesh of k-points, r²SCAN+rVV10 moves the first molecule's energy by -0.08 eV (4%).", "On a 3×3 mesh of k-points, r²SCAN+rVV10 moves the full layer's mean energy by -0.05 eV (2%).", "optB88-vdW's values are less sure, since the program warned of the cell with 1 molecule, the cell with 2 molecules, the cell with 3 molecules, the cell with 4 molecules and the layer with a hole (density in vacuum).", "rev-vdW-DF2's values are less sure, since the program warned of the cell with 1 molecule, the cell with 2 molecules, the cell with 3 molecules, the cell with 4 molecules and the layer with a hole (density in vacuum).", "RPBE's values are less sure, since the program warned of the cell with 1 molecule, the cell with 2 molecules, the cell with 3 molecules, the cell with 4 molecules and the layer with a hole (density in vacuum)."], "structure": {"about": "The full layer as r²SCAN+rVV10 relaxed it, in Å, without the hydrogens on carbon. The vacuum lies along +z.", "cell_in_the_plane": [[13.36, 0.0], [0.0, 13.36]], "molecules": ["C 12.15 6.35 15.12; C 11.00 5.46 14.64; I 6.66 6.61 15.17", "C 2.26 2.50 15.13; C 1.45 3.70 14.65; I 4.36 12.15 15.16", "C 1.58 9.41 15.12; C 2.52 8.30 14.65; I 10.76 12.01 15.17"], "atoms_of_the_face_that_they_are_bonded_to": "Ti 4.01 12.03 12.43; Ti 2.67 8.02 12.55; Ti 10.69 12.02 12.42; Ti 1.35 4.00 12.54; Ti 6.68 6.68 12.43; Ti 10.68 5.35 12.54"}, "notes_on_the_results": {"doubts": ["The program warned of the cell with 1 molecule (density in vacuum).", "The program warned of the cell with 2 molecules (density in vacuum).", "The program warned of the cell with 3 molecules (density in vacuum).", "The program warned of the cell with 4 molecules (density in vacuum)."]}, "run_times": ["search for a layer's packing with the learned potential PET-MAD and D3(BJ), 6 runs (168 to 208 atoms): 195 to 612 s each on 32 vCPUs (Intel Xeon).", "r²SCAN+rVV10 relaxation, with the learned potential PET-MAD choosing the steps, 3 runs (160 to 176 atoms): 98 to 501 s each on 16 vCPUs (AMD EPYC, Intel Xeon).", "r²SCAN+rVV10 single point, with a search for lower electronic states, 8 runs (160 to 200 atoms): 751 to 2,633 s each on 16 vCPUs (AMD EPYC, Intel Xeon).", "anneals by molecular dynamics, and relaxations with a learned potential, and not DFT, 5 runs (168 to 200 atoms): 46 to 134 s each on one shared H100.", "r²SCAN+rVV10 start of a relaxation, with the learned potential PET-MAD choosing the steps, 25 runs (168 to 200 atoms): 131 to 1,465 s each on 16 vCPUs (AMD EPYC, Intel Xeon).", "r²SCAN+rVV10 relaxation of a molecule in the DFT code, with the learned potential PET-MAD choosing the steps (8 atoms): 34 s on 8 vCPUs (AMD EPYC).", "r²SCAN+rVV10 single point of a molecule in the DFT code, with a search for lower electronic states (8 atoms): 34 s on 8 vCPUs (AMD EPYC).", "search for a layer's weakest molecule with the learned potential PET-MAD and D3(BJ) (184 atoms): 133 s on 16 vCPUs (AMD EPYC).", "rev-vdW-DF2 single point, with a search for lower electronic states, 5 runs (160 to 192 atoms): 223 to 610 s each on 16 vCPUs (AMD EPYC, Intel Xeon).", "optB88-vdW single point, with a search for lower electronic states, 5 runs (160 to 192 atoms): 376 to 931 s each on 16 vCPUs (AMD EPYC).", "RPBE single point, with a search for lower electronic states, 5 runs (160 to 192 atoms): 265 to 378 s each on 16 vCPUs (AMD EPYC, Intel Xeon).", "rev-vdW-DF2 single point of a molecule in the DFT code, with a search for lower electronic states (8 atoms): 21 s on 8 vCPUs (AMD EPYC).", "optB88-vdW single point of a molecule in the DFT code, with a search for lower electronic states (8 atoms): 20 s on 8 vCPUs (AMD EPYC).", "RPBE single point of a molecule in the DFT code, with a search for lower electronic states (8 atoms): 12 s on 8 vCPUs (AMD EPYC).", "r²SCAN+rVV10 single point, with a search for lower electronic states, 3 runs (160 to 184 atoms): 663 to 1,123 s each on 32 vCPUs (AMD EPYC, Intel Xeon)."]}